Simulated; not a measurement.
{"formula": "Y5RhIr4", "space_group": "P4/mmm", "property": "Mössbauer parameters", "of": {"nucleus": "193Ir"}, "method": {"name": "r²SCAN", "program": "dft", "known_error": "These runs use the DFT code's usual PAW data, as the ground state did."}, "notes": ["The hyperfine field rests on the calculated magnetic order, leaves out its orbital and dipolar parts, which can be as large, and isn't given as a value. It has hardly been tested at this nucleus, and may be several times off.", "Spin–orbit coupling is left out, which can move the gradients at and beside Ir. In our tests it moved some heavy elements' by next to nothing, and Bi's in Bi₂Se₃ by over half.", "The gradients are those of the magnetic state, whose order, uneven filling of the orbitals or slight distortion can give a site a gradient or an asymmetry that the structure's symmetry forbids."], "caution": "Some of these results are doubtful; see the notes after them.", "structure": {"cell": {"a": 3.432, "c": 16.941}, "sites": [["Y", "1a", 0, 0, 0], ["Y", "2g", 0, 0, 0.2001], ["Y", "2g", 0, 0, 0.3996], ["Rh", "1d", 0.5, 0.5, 0.5], ["Ir", "2h", 0.5, 0.5, 0.1001], ["Ir", "2h", 0.5, 0.5, 0.3012]], "relaxed_in": "r²SCAN", "starting_structure": "a calculated one from the Alexandria database"}, "values": {"sites": {"Ir1": {"isomer_shift_mm_per_s": 1.39, "quadrupole_splitting_mm_per_s": -0.42, "Vzz_1e21_V_per_m2": -2.74, "asymmetry": 0, "Vzz_axis": "along c", "contact_hyperfine_field_T": null}, "Ir2": {"isomer_shift_mm_per_s": 1.46, "quadrupole_splitting_mm_per_s": -0.42, "Vzz_1e21_V_per_m2": -2.7, "asymmetry": 0, "Vzz_axis": "along c", "contact_hyperfine_field_T": null}}, "mean_isomer_shift_mm_per_s": 1.42}, "ground_state": {"method": "r²SCAN", "program": "dft", "energy_above_hull_meV_per_atom": 6, "magnetic_order": "antiferromagnetic", "kind_of_order_is_decided_in_this_method": false}, "notes_on_the_results": {"notes": ["The parameters are for atoms at rest. Velocities are for the γ ray of 73 keV. The splitting has the sign of eQVzz, for the ground level's tabulated quadrupole moment Q of +751 mb (Stone, IAEA, INDC(NDS)-0833, 2021). A site's number counts its element's sites in the structure's order.", "At Ir1, a coarser mesh of k-points changes the quadrupole splitting by 0.03 mm/s.", "At Ir1 the calculation gives a contact hyperfine field of size 67.1 T.", "At Ir2, a coarser mesh of k-points changes the quadrupole splitting by 0.05 mm/s.", "At Ir2 the calculation gives a contact hyperfine field of size 73.6 T.", "By Löwdin's projections in the DFT code, Ir1's d orbitals hold 8.14 electrons, and dxy + dx²−y² − (dxz + dyz)/2 − dz² is 0.00, with z along the axis of Vzz; Ir2's d orbitals hold 8.13 electrons, and dxy + dx²−y² − (dxz + dyz)/2 − dz² is +0.01, with z along the axis of Vzz. These counts move charge from anions to cations, so they compare only between sites with like neighbours, and to about 0.03 electron. A positive imbalance makes Vzz more positive, but uneven p orbitals, which aren't counted, often outweigh it.", "The isomer shift is against Ir metal, from the density at the nucleus by a straight line that is fitted to the measured shifts of 7 sites. So few sites make the known error itself unsure, and five of them are complex ions, which we calculated in salts of our own choice.", "The remaining notes are on the crystal's structure and ground state.", "The magnetic order is undecided, since the lowest states are too close to rank with confidence. DFT often gives a metal weak moments that the real one lacks, so this one's may not be real.", "The ground state leaves out spin–orbit coupling, which would change its few states at the Fermi level."]}, "run_times": {"this_property": ["r²SCAN single point with electric field gradients (20 atoms, 484 k-points, spin-polarised): 2.0 min on 16 vCPUs (AMD EPYC).", "r²SCAN single point with electric field gradients on a coarser k-mesh as a check (20 atoms, 200 k-points, spin-polarised): 9.0 min on 4 vCPUs (Intel Xeon).", "r²SCAN single point (20 atoms, 200 k-points, spin-polarised): 52 s on 16 vCPUs (AMD EPYC).", "Together these used 81 vCPU-minutes."]}}